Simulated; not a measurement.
{"formula": "Th7Pb", "space_group": "Fm-3m", "property": "electric field gradients and quadrupole couplings", "method": {"name": "r²SCAN", "program": "dft", "known_error": "In our tests on 74 crystals, 83 quadrupole couplings of various elements lay typically 10% from the measured ones, and within 25% four times in five, though small ones can be far off."}, "notes": ["The gradients are for atoms at rest. Vzz is the tensor's principal value of largest size. A coupling is the size of eQVzz/h, for the isotope's tabulated quadrupole moment Q (Stone, IAEA, INDC(NDS)-0833, 2021). A site's number counts its element's sites in the structure's order.", "Spin–orbit coupling is left out, which can move the gradients at and beside Th and Pb. In our tests it moved some heavy elements' by next to nothing, and Bi's in Bi₂Se₃ by over half."], "values": {"sites": {"Th1": {"Vzz_1e21_V_per_m2": 0.0}, "Th2": {"Vzz_1e21_V_per_m2": -21.7, "asymmetry": 0.06, "Vzz_axis": "along ⟨110⟩ (towards a neighbouring Pb)", "isotope": "229Th", "quadrupole_coupling_size_MHz": 1631, "highest_NQR_line_MHz": 489}, "Pb": {"Vzz_1e21_V_per_m2": 0.0}}}, "structure": {"cell": {"a": 9.995}, "sites": [["Th", "4a", 0, 0, 0], ["Th", "24d", 0, 0.25, 0.25], ["Pb", "4b", 0.5, 0.5, 0.5]], "relaxed_in": "r²SCAN", "starting_structure": "a calculated one from the Alexandria database"}, "ground_state": {"method": "r²SCAN", "program": "dft", "energy_above_hull_meV_per_atom": 44, "magnetic_order": "none"}, "notes_on_the_results": {"notes": ["We haven't compared a gradient at Th2 with measurement, so the known error doesn't cover it."]}, "run_times": {"this_property": ["r²SCAN single point with electric field gradients, 2 runs (8 atoms): 21 s (9×9×9 k-mesh) and 33 s (12×12×12 k-mesh) on 4 vCPUs (Intel Xeon)."]}}